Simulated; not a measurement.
{"formula": "ZrRh2Al5", "space_group": "I4/mmm", "property": "relaxed structure and formation energy", "method": {"name": "r²SCAN", "program": "dft", "known_error": "On alloys and other crystals with few anions or none in our tests, it missed measured formation enthalpies by 0.05 eV per atom and volumes by 1.5% on average. Its competing phases and elements may have used any of our builds. Put on one zero, their energies agreed within 0.13 meV per atom in nine of ten, but about one magnetic run in fifty ended in another state."}, "notes": ["A learned potential took the relaxation's first steps, and DFT finished it. No distortion of lower symmetry was looked for, except any that an order of spins or orbitals brings, so the crystal may be unstable against one.", "The hull is built from a list of measured and predicted phases of these elements, in the same method. Most of those were relaxed by a learned potential and then loosely by DFT, which in a few left the potential's cell as it was.", "In our tests the cohesive energies of 22 transition metals missed by 0.4 eV per atom on average, and a compound carries its elements' errors in proportion.", "The states at the Fermi level are averaged over about 0.1 eV.", "A label such as Al1 counts that element's sites, in the structure's order.", "The formation energy is relative to ω-Zr (lower in r²SCAN than its usual form), fcc Rh and fcc Al.", "Our list of phases has no other structure of this formula, so none was compared."], "values": {"formation_energy_eV_per_atom": -0.826, "energy_above_hull_meV_per_atom": 78, "cohesive_energy_eV_per_atom": 5.14, "band_gap_eV": 0.0, "states_at_fermi_level_per_eV_per_atom": 0.51, "unenhanced_sommerfeld_coefficient_mJ_per_K2_per_mol_of_atoms": 1.19, "density_g_per_cm3": 5.79, "volume_Å3_per_atom": 15.48, "magnetic_order": "none", "dimensions_of_bonding": 3, "is_polar": false, "nearest_neighbours_Å": {"Rh–Al": 2.47, "Zr–Al": 2.88}, "neighbours": {"Zr": "12 Al (4 at 2.88 and 8 at 2.97 Å) [cuboctahedron]", "Rh": "8 Al (4 at 2.47 and 4 at 2.68 Å) and 4 Rh at 2.90 Å [distorted cuboctahedron]", "Al1": "4 Zr at 2.88 Å and 8 Al at 2.97 Å [cuboctahedron]", "Al2": "4 Rh (2 at 2.47 and 2 at 2.68 Å), 6 Al (4 at 2.88 and 2 at 2.97 Å) and 2 Zr at 2.97 Å"}, "shortest_distances_of_other_pairs_Å": {"Zr–Rh": 3.55}, "lowest_mixture_of_other_formulas": [{"formula": "Zr2Rh3Al9", "space_group": "C2/c", "share_of_atoms": 0.875, "formation_energy_eV_per_atom": -0.866, "structure_is_from": "Alexandria"}, {"formula": "RhAl", "space_group": "Pm-3m", "share_of_atoms": 0.125, "formation_energy_eV_per_atom": -1.167, "structure_is_from": "the Materials Project"}], "energy_above_that_mixture_meV_per_atom": 78}, "structure": {"cell": {"a": 4.076, "c": 14.901}, "sites": [["Zr", "2a", 0, 0, 0], ["Rh", "4e", 0, 0, 0.2386], ["Al", "2b", 0, 0, 0.5], ["Al", "8g", 0, 0.5, 0.145]], "relaxed_in": "r²SCAN", "before_relaxation": {"source": "a calculated one from the Alexandria database", "space_group": "I4/mmm", "cell": {"a": 4.107, "c": 14.946}, "sites": [["Zr", "2a", 0, 0, 0], ["Rh", "4e", 0, 0, 0.2382], ["Al", "2b", 0, 0, 0.5], ["Al", "8g", 0, 0.5, 0.1444]]}}, "notes_on_the_results": {"notes": ["No lower state came from starting with parallel or opposed spins."]}, "run_times": {"relaxation_and_ground_state": ["The learned potential PET-MAD, first guess at the structure, which DFT may not use (8 atoms): 13 s on 4 vCPUs (AMD EPYC).", "r²SCAN single point, 8 runs: from 6 s (8 atoms, 243 k-points, light settings) to 21 s (16 atoms, 144 k-points, spin-polarised, light settings) on 4 vCPUs (AMD EPYC), summing to 75 s.", "r²SCAN single point, 2 runs (16 atoms, 144 k-points, spin-polarised, light settings): 8 s each on 16 vCPUs (AMD EPYC).", "r²SCAN relaxation (8 atoms, 400 k-points, 5 steps): 13 s on 4 vCPUs (AMD EPYC).", "r²SCAN single point with band energies (8 atoms, 400 k-points, bands at 172 k-points): 15 s on 4 vCPUs (AMD EPYC).", "Together these used 12 vCPU-minutes."]}}